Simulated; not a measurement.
{"formula": "Sc8Si3Te4Se", "space_group": "R-3m", "property": "optical response and colour of a metal", "method": {"name": "r²SCAN", "program": "dft", "known_error": "In our tests on 21 metals, its reflectance near 633 nm missed the measured one by 4 percentage points in the median, but by 19 to 28 in copper, TiN and AuAl₂, and in an earlier test by 38 in VN."}, "notes": ["The spectrum is that of independent particles, without local fields or spin–orbit coupling. The free electrons' damping isn't calculated, but taken as 0.1 eV. The transitions between bands are smeared by 0.1 eV, and their lifetimes, which would smooth peaks and dips, are left out.", "A reflectance is a flat surface's at normal incidence, and the colour is that of its mirror reflection in daylight. They and ε are means over polarisations. The film is free-standing and has that mean ε, and the sunlight is AM1.5G. The sphere is far smaller than the wavelength, and a value for a range is a mean over photon energy.", "The lowest plasmon is taken as the first energy at which ε₁ rises through zero with an ε₂ under 2, or under 5 if that zero is sharp. The strongest peak of energy loss can lie far higher. Over 8 eV ε₁ often grazes zero, so the plasmon can be many eV wide, and another zero could have counted. Its energy hasn't been tested against measurement."], "structure": {"cell": {"a": 7.986, "c": 20.032}, "sites": [["Sc", "6c", 0, 0, 0.239], ["Sc", "18h", 0.1617, 0.8383, 0.0948], ["Si", "9d", 0.5, 0, 0.5], ["Te", "3a", 0, 0, 0], ["Te", "9e", 0.5, 0, 0], ["Se", "3b", 0, 0, 0.5]], "relaxed_in": "r²SCAN", "starting_structure": "a calculated one from the Alexandria database"}, "values": {"unscreened_plasma_energy_of_free_electrons_eV": 3.1, "least_unscreened_plasma_energy_over_polarisations_eV": 2.59, "polarisation_of_plasmon_and_onset": "across c", "lowest_plasmon_eV": 16.54, "interband_onset_eV": null, "reflectance_percent": {"450 nm": 38, "550 nm": 36, "633 nm": 44, "650 nm": 44}, "permittivity_at_633_nm": {"ε1": 3.9, "ε2": 14}, "interband_ε2": {"0.5 eV": 2.4, "0.75 eV": 3.5, "1 eV": 8.1, "1.25 eV": 12, "1.5 eV": 14, "2 eV": 13, "3 eV": 9.6, "5 eV": 7.5}, "colour_CIELAB": {"L*": 68, "a*": 6, "b*": 1, "C*": 6}, "sunlight_absorbed_by_an_opaque_piece_percent": 59, "daylight_through_a_10_nm_film_percent": 39, "width_of_hyperbolic_range_eV": 0.0, "absorption_of_a_small_sphere_in_water_um2_per_um3": {"400 to 700 nm": 15, "700 to 1350 nm": 5.3}, "mean_interband_ε2_from_800_to_2500_nm": 8.1}, "ground_state": {"method": "r²SCAN", "program": "dft", "energy_above_hull_meV_per_atom": 7, "magnetic_order": "none"}, "notes_on_the_results": {"notes": ["The free electrons' plasma energy is 3.10 eV (3.3 across c and 2.6 along c). The plasmon is given for light polarised across c, where the crystal conducts best. That polarisation's ε₁ first rises through zero at 0.77 eV, but with an ε₂ of 7.0 that is too damped to count as a plasmon. The lowest zero that is sharp, or has little loss, is the plasmon at 16.54 eV. By axis, the lowest plasmons are: none under 8 eV (a zero at 0.77 eV is too damped) across c and 0.61 eV along c.", "Up to 8 eV, the mean ε₂ of the transitions between bands has local peaks of 16 at 1.7 eV and 11 at 4.2 eV. For light polarised across c, the ε₂ of the transitions between bands is already over 1 at 0.3 eV, the lowest energy that is looked at, so no onset is given. A clear window, in which it stays under 1 just above the plasmon, is looked for only where the plasmon lies under 5 eV.", "Between 0.5 and 5 eV, a small sphere of it in water absorbs with its most prominent peak at 0.72 eV, where its cross-section for each volume is 8.1 μm² per μm³ and ε is −3.5 + 7.0i for the polarisation that absorbs most. By 5 eV that cross-section has risen further, to 60. The sphere's plasmon needs ε₁ near −3.5 and a small ε₂.", "From 4.50 eV to 5.91 eV, ε₁ is negative for one polarisation and positive for another, and that is the widest of several such stretches. But to count as hyperbolic it has to be larger in size than ε₂ in both, and no such range is 0.05 eV wide. Within that stretch it comes nearest at 4.84 eV, where ε is −0.61 + 8.3i across c and 0.58 + 8.0i along c."]}, "run_times": {"this_property": ["r²SCAN single point with independent-particle optics (16 atoms, 6×6×6 k-mesh, 236 bands, k·p interpolation between the k-points): 2.8 min on 4 vCPUs (AMD EPYC)."]}}